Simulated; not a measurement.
{"formula": "ScAgGa4", "space_group": "Immm", "property": "Bader charges", "method": {"name": "r²SCAN, with Bader's analysis of the density", "program": "our DFT code", "known_error": "In our tests on over 100 crystals, our DFT code's and VASP's mean charges of an element differed by 0.01 e in the median, and by about 0.3 e at most, in perchlorates, where our DFT code's match a calculation with all the electrons."}, "notes": ["A Bader charge is not an oxidation state: in a salt it's usually smaller, and in an alloy it also counts how the atoms share the space.", "Our own script averages the atoms' charges, and gives any maximum of the density on a bond between two like atoms of a non-metal or metalloid to those atoms.", "Electrons between the atoms, as in an electride, count as an atom's unless the density has a maximum there."], "values": {"mean_charges_e": {"Sc": 1.45, "Ag": -0.27, "Ga": -0.29}, "mean_basin_volumes_Å3": {"Sc": 11.6, "Ag": 19.4, "Ga": 18.4}}, "structure": {"cell": {"a": 4.185, "b": 6.015, "c": 8.327}, "sites": [["Sc", "2a", 0, 0, 0], ["Ag", "2d", 0.5, 0, 0.5], ["Ga", "8l", 0, 0.2545, 0.3348]], "relaxed_in": "r²SCAN", "starting_structure": "a calculated one from the Alexandria database"}, "ground_state": {"method": "r²SCAN", "program": "our DFT code", "energy_above_hull_meV_per_atom": 84, "magnetic_order": "none"}, "run_times": {"this_property": ["Our DFT code, r²SCAN single point with Bader charges (6 atoms, 768 k-points): 19 s on 4 vCPUs (AMD EPYC)."]}}